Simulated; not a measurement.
{"formula": "CsCdMn2Br8", "space_group": "P-3", "property": "relaxed structure and formation energy", "method": {"name": "r²SCAN+U+rVV10 (U = 1.7 eV on Mn)", "program": "dft", "known_error": "On oxides and halides with a U in our tests, it missed measured formation enthalpies by 0.03 eV per atom and volumes by 2% on average. Its competing phases and elements may have used any of our builds. Put on one zero, their energies agreed within 0.13 meV per atom in nine of ten, but about one magnetic run in fifty ended in another state."}, "notes": ["A learned potential took the relaxation's first steps, and DFT finished it. No distortion of lower symmetry was looked for, except any that an order of spins or orbitals brings, so the crystal may be unstable against one.", "The hull is built from a list of measured and predicted phases of these elements, in the same method. Most of those were relaxed by a learned potential and then loosely by DFT, which in a few left the potential's cell as it was.", "The energies of the metals with a U, and of O₂, F₂ and Cl₂, each have a shift that is fitted to measured formation enthalpies.", "The states at the Fermi level are averaged over about 0.1 eV.", "A label such as Br1 counts that element's sites, in the structure's order.", "The formation energy is relative to bcc Cs, hcp Cd, Mn's fitted energy and solid Br₂.", "Our list of phases has no other structure of this formula, so none was compared.", "r²SCAN+U+rVV10 can choose the wrong magnetic order, or give one to a crystal that really has none."], "caution": "Some of these results are doubtful; see the notes after them.", "structure": {"cell": {"a": 6.778, "c": 9.469}, "sites": [["Cs", "1a", 0, 0, 0], ["Cd", "1b", 0, 0, 0.5], ["Mn", "2d", "1/3", "2/3", 0.2606], ["Br", "2d", "1/3", "2/3", 0.0023], ["Br", "6g", 0.0245, 0.3406, 0.6711]], "relaxed_in": "r²SCAN+U+rVV10 (U = 1.7 eV on Mn)", "before_relaxation": {"source": "a calculated one from the Alexandria database", "space_group": "P-3", "cell": {"a": 6.975, "c": 9.988}, "sites": [["Cs", "1a", 0, 0, 0], ["Cd", "1b", 0, 0, 0.5], ["Mn", "2d", "1/3", "2/3", 0.2677], ["Br", "2d", "1/3", "2/3", 0.0283], ["Br", "6g", 0.0038, 0.3262, 0.6686]]}}, "values": {"formation_energy_eV_per_atom": -1.159, "energy_above_hull_meV_per_atom": 103, "band_gap_eV": 0.0, "states_at_fermi_level_per_eV_per_atom": 0.7, "unenhanced_sommerfeld_coefficient_mJ_per_K2_per_mol_of_atoms": 1.66, "density_g_per_cm3": 4.38, "volume_Å3_per_atom": 31.39, "magnetic_order": "ferromagnetic", "kind_of_order_is_decided_in_this_method": true, "net_moment_μB_per_formula_unit": 9.0, "dimensions_of_bonding": 3, "is_polar": false, "nearest_neighbours_Å": {"Mn–Br": 2.45, "Cd–Br": 2.76, "Cs–Br": 3.83}, "neighbours": {"Cs": "12 Br (6 at 3.83 and 6 at 3.91 Å) [CsBr₁₂ cuboctahedron]", "Cd": "6 Br at 2.76 Å [CdBr₆ octahedron]", "Mn": "4 Br (1 at 2.45 and 3 at 2.49 Å) [MnBr₄ tetrahedron, angles 105 to 113°]", "Br1": "1 Mn at 2.45 Å and 3 Cs at 3.91 Å", "Br2": "1 Mn at 2.49 Å, 1 Cd at 2.76 Å (Mn–Br–Cd 119°) and 1 Cs at 3.83 Å"}, "lowest_mixture_of_other_formulas": [{"formula": "MnBr2", "space_group": "P-3m1", "share_of_atoms": 0.333, "formation_energy_eV_per_atom": -1.259, "structure_is_from": "the Materials Project"}, {"formula": "CsMnBr3", "space_group": "P6_3/mmc", "share_of_atoms": 0.278, "formation_energy_eV_per_atom": -1.643, "structure_is_from": "the Materials Project"}, {"formula": "CdBr2", "space_group": "P6_3mc", "share_of_atoms": 0.25, "formation_energy_eV_per_atom": -1.048, "structure_is_from": "the Materials Project"}, {"formula": "CsBr4", "space_group": "P2_1/c", "share_of_atoms": 0.139, "formation_energy_eV_per_atom": -0.894, "structure_is_by_analogy": true}], "energy_above_that_mixture_meV_per_atom": 103}, "notes_on_the_results": {"notes": ["Through its 6 Br, Cd shares corners with 6 Mn. Through its 4 Br, Mn shares corners with 3 Cd. That count leaves out Cs.", "The Mn ions lie on a symmetry axis and, by a rough count from the net moment, may have their d level partly filled. Uniform strains that split it led to no clearly lower state, but no run started from a Jahn–Teller distortion that alternates from ion to ion. So r²SCAN+U+rVV10 could have missed a gap that needs such a distortion, or an order of the orbitals or charges.", "Occupations of the d shells' natural orbitals, out of 1 for each spin, with U = 1.7 eV on Mn: Mn, majority 1.00 × 2, 0.98 × 2, 0.96 and minority 0.10, 0.08 × 2, 0.04 × 2.", "The electrons with a U may settle in several states, and this is the lowest that a search found in this cell.", "Its Fermi level lies about 0.2 eV below a gap of about 3.3 eV, with 1 hole between them for every 12 atoms.", "The crystal comes out as a metal with its U, which suits insulators: a U favours moments, and an order of charges or orbitals that would open a gap can be missed."]}, "run_times": {"relaxation_and_ground_state": ["The learned potential PET-OMat, first guess at the structure, which DFT may not use (12 atoms): 13 s on 4 vCPUs (AMD EPYC).", "r²SCAN+U+rVV10 single point, 5 runs (12 atoms, spin-polarised): from 12 s (18 k-points, light settings) to 25 s (24 k-points) on 4 vCPUs (Intel Xeon), summing to 1.7 min.", "r²SCAN+U+rVV10 single point, 16 runs (spin-polarised): from 10 s (12 atoms, 81 k-points, light settings) to 70 s (24 atoms, 144 k-points) on 16 vCPUs, summing to 7.0 min.", "r²SCAN+U+rVV10 search for the lowest filling of the orbitals, 2 runs (12 atoms, 9 k-points, spin-polarised, light settings): 32 to 38 s each on 4 vCPUs (Intel Xeon).", "r²SCAN+U+rVV10 relaxation, 2 runs (spin-polarised): 15 s (12 atoms, 150 k-points, 7 steps) and 20 s (24 atoms, 75 k-points, 6 steps) on 16 vCPUs (AMD EPYC).", "r²SCAN+U+rVV10 single point with band energies, 2 runs (12 atoms, 288 k-points, spin-polarised): 17 s (bands at 116 k-points) and 25 s (bands at 15 k-points) on 16 vCPUs.", "Together these used 2.4 vCPU-hours."]}}